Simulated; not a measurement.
{"formula": "Ti2FeNiRh2Al2", "space_group": "P-4m2", "property": "Bader charges", "method": {"name": "r²SCAN, with Bader's analysis of the density", "program": "our DFT code", "known_error": "In our tests on over 100 crystals, our DFT code's and VASP's mean charges of an element differed by 0.01 e in the median, and by about 0.3 e at most, in perchlorates, where our DFT code's match a calculation with all the electrons."}, "notes": ["Sites are numbered by element in the order of the structure's list, and are given only where an element's atoms differ by 0.05 e or more.", "A Bader charge is not an oxidation state: in a salt it's usually smaller, and in an alloy it also counts how the atoms share the space.", "Our own script averages the atoms' charges, and gives any maximum of the density on a bond between two like atoms of a non-metal or metalloid to those atoms.", "Electrons between the atoms, as in an electride, count as an atom's unless the density has a maximum there.", "The remaining notes are on the crystal's structure and ground state.", "r²SCAN puts the magnetic metals Cr, Fe and Co too low in energy beside many of their compounds, so one that has been made can seem unstable, most of all where that element is among its competing phases.", "r²SCAN can give a metal moments that are too large, or that the real one lacks, and can choose the wrong order."], "values": {"mean_charges_e": {"Ti": 1.45, "Fe": -0.92, "Ni": -1.01, "Rh": -2.21, "Al": 1.72}, "charges_of_unlike_sites_e": {"Rh1": -2.24, "Rh2": -2.18}, "mean_basin_volumes_Å3": {"Ti": 9.1, "Fe": 15.3, "Ni": 15.4, "Rh": 22.1, "Al": 6.5}}, "structure": {"cell": {"a": 4.235, "c": 5.917}, "sites": [["Ti", "2g", 0, 0.5, 0.2452], ["Fe", "1a", 0, 0, 0], ["Ni", "1c", 0.5, 0.5, 0.5], ["Rh", "1b", 0.5, 0.5, 0], ["Rh", "1d", 0, 0, 0.5], ["Al", "2g", 0, 0.5, 0.7497]], "relaxed_in": "r²SCAN", "starting_structure": "a calculated one from the Open Quantum Materials Database"}, "ground_state": {"method": "r²SCAN", "program": "our DFT code", "energy_above_hull_meV_per_atom": 13, "magnetic_order": "antiferromagnetic"}, "run_times": {"this_property": ["Our DFT code, r²SCAN single point with Bader charges, 2 runs (16 atoms, 432 k-points, spin-polarised): 1.8 to 3.5 min each on 16 vCPUs (AMD EPYC)."]}}